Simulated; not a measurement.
{"formula": "SrCuF5", "space_group": "C2/c", "property": "infrared spectrum", "method": {"name": "r²SCAN, from the harmonic vibrations at Γ and the Born charges, with those charges from Berry phases, and with the electronic permittivity in HSE06", "program": "dft", "known_error": "In our tests of r²SCAN on 200 measured infrared and Raman lines of 41 crystals, half of the frequencies were within 1.6% and nine in ten within 7%, soft ones worst, but no intensity was compared with a measurement; none of those tests was on a magnet."}, "notes": ["In our tests HSE06's electronic permittivity was 5% below the measured one in MnO, and 7 to 25% below PBEsol+U's in four oxides.", "By symmetry, the optical modes are 8Ag + 10Bg, seen in Raman spectra alone; and 10Au + 11Bu, seen in infrared spectra alone.", "Only a few kinds of bond are examined in naming a mode's motion, so it may also stretch others.", "The lines are at their harmonic, transverse frequencies. Stability away from Γ wasn't calculated. Intensities are areas, averaged over directions and for a mole of the formula as it's written. A relative one has the largest as 100, and is null where symmetry forbids the line. Brackets give the direction of the field that is absorbed. Only the main shares of the kinetic energy are given.", "The remaining notes are on the crystal's structure and ground state.", "r²SCAN can choose the wrong magnetic order, or give one to a crystal that really has none."], "caution": "Some of these results are doubtful; see the notes after them.", "structure": {"cell": {"a": 9.237, "b": 6.624, "c": 7.688, "beta": 114.76}, "sites": [["Sr", "4e", 0, 0.4523, 0.25], ["Cu", "4a", 0, 0, 0], ["F", "4e", 0, 0.0559, 0.25], ["F", "8f", 0.0195, 0.2809, -0.0226], ["F", "8f", 0.2183, 0.0291, 0.6127]], "relaxed_in": "r²SCAN", "starting_structure": "a calculated one from the Alexandria database"}, "values": {"infrared_active_lines": 21, "strongest_line_cm-1": 559, "its_intensity_km_per_mol": 488, "total_intensity_km_per_mol": 1955, "highest_polar_longitudinal_frequency_cm-1": 639, "lines": [{"frequency_cm-1": 7, "symmetry": "Bg", "relative_intensity": null, "raman_active": true, "kinetic_energy": "F 99%"}, {"frequency_cm-1": 45, "symmetry": "Ag", "relative_intensity": null, "raman_active": true, "kinetic_energy": "F 100%"}, {"frequency_cm-1": 48, "symmetry": "Bg", "relative_intensity": null, "raman_active": true, "kinetic_energy": "F 99%"}, {"frequency_cm-1": 107, "symmetry": "Bu (⊥ b)", "relative_intensity": 8, "raman_active": false, "kinetic_energy": "F 46%, Sr 42%"}, {"frequency_cm-1": 112, "symmetry": "Ag", "relative_intensity": null, "raman_active": true, "kinetic_energy": "Sr 90%"}, {"frequency_cm-1": 120, "symmetry": "Bu (⊥ b)", "relative_intensity": 0, "raman_active": false, "kinetic_energy": "F 74%, Cu 24%"}, {"frequency_cm-1": 132, "symmetry": "Au (∥ b)", "relative_intensity": 5, "raman_active": false, "kinetic_energy": "F 70%, Cu 18%"}, {"frequency_cm-1": 139, "symmetry": "Bg", "relative_intensity": null, "raman_active": true, "kinetic_energy": "Sr 97%"}, {"frequency_cm-1": 147, "symmetry": "Ag", "relative_intensity": null, "raman_active": true, "kinetic_energy": "F 100%"}, {"frequency_cm-1": 155, "symmetry": "Au (∥ b)", "relative_intensity": 13, "raman_active": false, "kinetic_energy": "F 72%, Sr 23%"}, {"frequency_cm-1": 167, "symmetry": "Au (∥ b)", "relative_intensity": 7, "raman_active": false, "kinetic_energy": "F 68%, Cu 22%"}, {"frequency_cm-1": 178, "symmetry": "Bu (⊥ b)", "relative_intensity": 24, "raman_active": false, "kinetic_energy": "Sr 56%, F 37%"}, {"frequency_cm-1": 186, "symmetry": "Bg", "relative_intensity": null, "raman_active": true, "kinetic_energy": "Sr 87%"}, {"frequency_cm-1": 199, "symmetry": "Bu (⊥ b)", "relative_intensity": 0, "raman_active": false, "kinetic_energy": "F 97%"}, {"frequency_cm-1": 200, "symmetry": "Ag", "relative_intensity": null, "raman_active": true, "kinetic_energy": "F 95%"}, {"frequency_cm-1": 211, "symmetry": "Bu (⊥ b)", "relative_intensity": 9, "raman_active": false, "kinetic_energy": "F 48%, Cu 42%"}, {"frequency_cm-1": 219, "symmetry": "Au (∥ b)", "relative_intensity": 5, "raman_active": false, "kinetic_energy": "F 74%, Sr 16%"}, {"frequency_cm-1": 238, "symmetry": "Ag", "relative_intensity": null, "raman_active": true, "kinetic_energy": "F 100%"}, {"frequency_cm-1": 246, "symmetry": "Bg", "relative_intensity": null, "raman_active": true, "kinetic_energy": "F 99%"}, {"frequency_cm-1": 255, "symmetry": "Bg", "relative_intensity": null, "raman_active": true, "kinetic_energy": "F 100%"}, {"frequency_cm-1": 255, "symmetry": "Bu (⊥ b)", "relative_intensity": 0, "raman_active": false, "kinetic_energy": "F 64%, Cu 35%"}, {"frequency_cm-1": 258, "symmetry": "Au (∥ b)", "relative_intensity": 0, "raman_active": false, "kinetic_energy": "F 57%, Cu 43%"}, {"frequency_cm-1": 265, "symmetry": "Au (∥ b)", "relative_intensity": 1, "raman_active": false, "kinetic_energy": "F 62%, Cu 37%"}, {"frequency_cm-1": 274, "symmetry": "Bg", "relative_intensity": null, "raman_active": true, "kinetic_energy": "F 90%"}, {"frequency_cm-1": 285, "symmetry": "Bu (⊥ b)", "relative_intensity": 0, "raman_active": false, "kinetic_energy": "F 58%, Cu 37%"}, {"frequency_cm-1": 296, "symmetry": "Au (∥ b)", "relative_intensity": 0, "raman_active": false, "kinetic_energy": "F 71%, Cu 27%"}, {"frequency_cm-1": 298, "symmetry": "Bu (⊥ b)", "relative_intensity": 74, "raman_active": false, "kinetic_energy": "F 72%, Cu 17%"}, {"frequency_cm-1": 309, "symmetry": "Ag", "relative_intensity": null, "raman_active": true, "kinetic_energy": "F 96%"}, {"frequency_cm-1": 357, "symmetry": "Au (∥ b)", "relative_intensity": 4, "raman_active": false, "kinetic_energy": "Cu 50%, F 50%"}, {"frequency_cm-1": 394, "symmetry": "Bg", "relative_intensity": null, "raman_active": true, "kinetic_energy": "F 100%", "motion": "stretches Cu–F"}, {"frequency_cm-1": 413, "symmetry": "Bu (⊥ b)", "relative_intensity": 68, "raman_active": false, "kinetic_energy": "F 92%", "motion": "stretches Cu–F"}, {"frequency_cm-1": 429, "symmetry": "Ag", "relative_intensity": null, "raman_active": true, "kinetic_energy": "F 100%", "motion": "stretches Cu–F"}, {"frequency_cm-1": 433, "symmetry": "Bg", "relative_intensity": null, "raman_active": true, "kinetic_energy": "F 99%", "motion": "stretches Cu–F"}, {"frequency_cm-1": 481, "symmetry": "Bu (⊥ b)", "relative_intensity": 2, "raman_active": false, "kinetic_energy": "F 67%, Cu 33%", "motion": "stretches Cu–F"}, {"frequency_cm-1": 482, "symmetry": "Au (∥ b)", "relative_intensity": 78, "raman_active": false, "kinetic_energy": "F 67%, Cu 33%", "motion": "stretches Cu–F"}, {"frequency_cm-1": 531, "symmetry": "Bg", "relative_intensity": null, "raman_active": true, "kinetic_energy": "F 99%", "motion": "stretches Cu–F"}, {"frequency_cm-1": 544, "symmetry": "Ag", "relative_intensity": null, "raman_active": true, "kinetic_energy": "F 100%", "motion": "stretches Cu–F"}, {"frequency_cm-1": 559, "symmetry": "Bu (⊥ b)", "relative_intensity": 100, "raman_active": false, "kinetic_energy": "F 69%, Cu 31%", "motion": "stretches Cu–F"}, {"frequency_cm-1": 580, "symmetry": "Au (∥ b)", "relative_intensity": 2, "raman_active": false, "kinetic_energy": "F 71%, Cu 29%", "motion": "stretches Cu–F"}]}, "ground_state": {"method": "r²SCAN", "program": "dft", "energy_above_hull_meV_per_atom": 12, "magnetic_order": "antiferromagnetic"}, "notes_on_the_results": {"notes": ["The Born charges, as means over directions and each element's atoms, are 2.69 for Sr, 2.81 for Cu and −1.10 for F. A line's dipole needn't follow from the mean Born charges, since their principal values run from 2.36 to 3.65 for Cu and from −2.67 to −0.28 for F.", "The lowest vibration at Γ, at 7 cm⁻¹, is too near zero to tell whether the crystal would distort.", "The remaining notes are on the crystal's structure and ground state.", "The crystal's relaxation moved far from the starting structure.", "Against the structure on which the magnetic orders were first compared, the lowest one's relaxation strains the crystal by up to 19.6% and shifts atoms by up to 0.75 Å.", "Without a U, the gap in r²SCAN of a compound with moments on an open d shell can be several times too narrow."]}, "run_times": {"this_property": ["r²SCAN finite-difference Γ-point phonons with their ground state (28 atoms, 60 k-points, spin-polarised): 14 min on 16 vCPUs (Intel Xeon).", "r²SCAN single point with Berry-phase polarisation, 22 runs (28 atoms, 120 k-points, spin-polarised): 37 s to 3.3 min each on 16 vCPUs (Intel Xeon), summing to 45 min.", "HSE06 single point (28 atoms, 24 k-points, spin-polarised): 83 s on 16 vCPUs (Intel Xeon).", "HSE06 DFPT permittivity and Born charges with their ground state (28 atoms, 24 k-points, further k-points of its own for the field's response, spin-polarised): 17 min on 32 vCPUs (Intel Xeon).", "Together these used 25 vCPU-hours."]}}